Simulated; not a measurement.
{"formula": "CuCr5S8", "space_group": "F-43m", "property": "magnetic ground state among collinear orders", "method": {"name": "r²SCAN", "program": "dft", "known_error": "On metals of V to Ni other than oxides and halides in our tests, it told rightly whether a magnet has a net moment or is an antiferromagnet in 82 of 96, made strong magnets' net moments 14% too large on average, and gave moments to 13 of 22 that have no magnetic order. Its competing phases and elements may have used one too. Put on one zero, their energies agreed within 0.13 meV per atom in nine of ten, but about one magnetic run in fifty ended in another state."}, "notes": ["The moments are spins alone, and a site's is that within a sphere whose radius is about 0.4 of its atom's shortest bond.", "A label such as Cr1 counts that element's sites, in the structure's order.", "The polarisation is averaged over about 0.1 eV.", "Without a U, r²SCAN can turn an insulating sulfide or selenide with moments into a metal, as r²SCAN did GaV₄S₈ in our tests, though most such metals had no gap in HSE06 either.", "r²SCAN can give a metal moments that are too large, or that the real one lacks, and can choose the wrong order.", "r²SCAN's large moments on Cr made several metals' volumes over 5% too large in our tests."], "caution": "Some of these results are doubtful; see the notes after them.", "structure": {"cell": {"a": 9.95}, "sites": [["Cu", "4a", 0, 0, 0], ["Cr", "4c", 0.25, 0.25, 0.25], ["Cr", "16e", 0.6277, 0.6277, 0.6277], ["S", "16e", 0.3841, 0.3841, 0.3841], ["S", "16e", 0.8673, 0.8673, 0.8673]], "relaxed_in": "r²SCAN", "starting_structure": "a calculated one, made by putting other elements into a structure from the Materials Project or the Crystallography Open Database and relaxing it with the learned potential PET-OMat"}, "values": {"magnetic_order": "ferromagnetic", "kind_of_order_is_decided_in_this_method": true, "net_moment_μB_per_formula_unit": 15.0, "magnetisation_T": 0.71, "site_moments_μB": {"Cu": -0.14, "Cr1": 3.05, "Cr2": 2.8, "S1": -0.13, "S2": -0.12}, "spin_polarisation_at_fermi_level_percent": 100, "whole_band_gap_of_the_insulating_spin_eV": 1.56, "list_of_orders": [{"order": "parallel spins", "energy_meV_per_magnetic_atom": 0}, {"order": "spins opposed in half of the Cr2–Cr2 pairs at 3.44 Å and none at 3.59 Å", "energy_meV_per_magnetic_atom": 38}, {"order": "spins opposed in none of the Cr2–Cr2 pairs at 3.44 Å and 2/3 at 3.59 Å", "energy_meV_per_magnetic_atom": 52}, {"order": "spins opposed in 2/3 of the Cr2–Cr2 pairs at 3.44 Å and none at 3.59 Å", "energy_meV_per_magnetic_atom": 63}]}, "ground_state": {"method": "r²SCAN", "program": "dft", "energy_above_hull_meV_per_atom": 15}, "notes_on_the_results": {"notes": ["By their coarse meshes of k-points, the list's energies can be several meV off.", "This is the lowest state found from ten collinear starts. The list's distances and energies, per Cr, are from rougher runs with fewer k-points, on the structure relaxed from parallel spins. With the two compared states relaxed and with the full k-points, the best other state lies 30 meV per Cr higher. The list leaves out further states, from +64 up.", "The Cr ions lie on a symmetry axis and, by a rough count from the net moment, may have their d level partly filled, and no run started from a Jahn–Teller distortion that alternates from ion to ion. So r²SCAN could have missed a gap that needs such a distortion, or an order of the orbitals or charges.", "The ground state's Fermi level lies about 0.6 eV below a gap of about 0.4 eV, with 2 holes between them for every 14 atoms. It is a half-metal, with its gap in the minority spin."]}}